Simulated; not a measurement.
{"formula": "LaBO3", "space_group": "Pnma", "property": "surface energy and band edges", "of": {"face": "(1 0 0)", "termination": "BO3, with 2 La at 0.95 Å beneath it as cut"}, "method": {"name": "r²SCAN on a slab, with HSE06 for the band edges that are marked so", "program": "dft", "known_error": "In our tests on ten faces, ionisation energies were on average 0.4 eV off in HSE06 and 0.8 in r²SCAN, and up to 1.1 and 1.7 too low (MgO), and seven faces' affinities 0.3 and 0.4 eV off on average, and up to 0.9 and 1.2; the surface energy is untested."}, "notes": ["The band edges are the crystal's own, and leave out the face's states in the gap.", "The cut breaks 14.2 La–O (2.45 to 2.49 Å) bonds per nm², for the two new faces together.", "The slab is bare and stoichiometric. A learned potential (PET-OMat) chose its cut and starting positions, from which r²SCAN relaxed it, with its middle held. A reconstruction may have been missed.", "The remaining notes are on the crystal's structure and ground state.", "The gap in r²SCAN is typically 20 to 30% too narrow, by our tests."], "caution": "Some of these results are doubtful; see the notes after them.", "structure": {"cell": {"a": 5.864, "b": 5.116, "c": 8.266}, "sites": [["La", "4c", 0.2436, 0.25, 0.0845], ["B", "4c", 0.0825, 0.25, 0.7395], ["O", "4c", 0.0958, 0.25, 0.5742], ["O", "8d", 0.0869, 0.0183, 0.8236]], "relaxed_in": "r²SCAN", "starting_structure": "a measured one from the Crystallography Open Database", "slab": {"atoms": 60, "thickness_A": 17.6, "surface_cell": {"a": 5.12, "b": 8.27, "gamma": 90.0}}}, "values": {"surface_energy_J_per_m2": 0.99, "ionisation_energy_eV": 6.26, "electron_affinity_eV": 1.01, "ionisation_energy_hse06_eV": 7.04, "electron_affinity_hse06_eV": 0.36, "gap_at_face_eV": 4.45, "filled_surface_states_above_valence_top_eV": 0.42, "empty_surface_states_below_conduction_bottom_eV": 0.38, "tensile_surface_stress_averaged_over_directions_N_per_m": 1.0, "outer_atoms_move_out_from_slab_middle_A": {"O": {"least": -0.21, "greatest": -0.05}, "B": -0.12}}, "ground_state": {"method": "r²SCAN", "program": "dft", "energy_above_hull_meV_per_atom": 0, "magnetic_order": "none"}, "notes_on_the_results": {"notes": ["The lowest of the face's empty states lies only 1.39 eV under the vacuum level, and so may reach well outside the face."]}, "run_times": {"this_property": ["The learned potential PET-OMat, first guess at the structure, which DFT may not use (20 atoms): 12 s on 4 vCPUs (AMD EPYC).", "The learned potential PET-OMat, screening and relaxations of candidate slabs, 3 runs (at most 128 atoms): from 80 s (1 face) to 13 min (14 faces) on 16 vCPUs, summing to 16 min.", "r²SCAN relaxation in a fixed cell, 6 runs (cell with vacuum): from 17 s (40 atoms, 12 k-points, 7 steps) to 57 s (100 atoms, 8 k-points, 6 steps) on 16 vCPUs (AMD EPYC), summing to 3.1 min.", "r²SCAN single point, 7 runs (cell with vacuum): from 12 s (60 atoms, 6 k-points) to 37 s (100 atoms, 8 k-points) on 16 vCPUs (AMD EPYC), summing to 2.4 min.", "r²SCAN single point, 5 runs: from 9 s (20 atoms, 60 k-points) to 24 s (40 atoms, 6 k-points, cell with vacuum) on 4 vCPUs (AMD EPYC), summing to 74 s.", "r²SCAN single point with band energies, 3 runs (cell with vacuum): from 40 s (60 atoms, 16 k-points, bands at 28 k-points) to 72 s (100 atoms, 8 k-points, bands at 18 k-points) on 16 vCPUs (AMD EPYC), summing to 2.6 min.", "r²SCAN single point with band energies, 2 runs (20 atoms, bands at 1 k-point): 7 s (24 k-points) and 8 s (36 k-points) on 4 vCPUs (AMD EPYC).", "HSE06 single point with band energies (20 atoms, 24 k-points, bands at 5 k-points): 19 s on 16 vCPUs (AMD EPYC).", "HSE06 single point, 3 runs (cell with vacuum): from 5.1 min (40 atoms, 9 k-points) to 58 min (60 atoms, 6 k-points) on 16 vCPUs (AMD EPYC), summing to 70 min.", "Together these used 25 vCPU-hours.", "These runs were for 3 cuts of its faces together."]}}